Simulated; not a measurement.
{"series": "W((CH3)3CN)(N(CH3)2)*, on the clean faces of conductors", "what_changes": "the face", "about": "These values are gathered from the members' own records, and the series may have further members that aren't given here. A pair of members is compared in the methods that have both. The methods disagree on it if two put it in opposite orders, each by more than any stated margin, and it's otherwise too close to tell if one is within that margin. Signs are counted likewise. A percentage is null where the mean size is within the margin. Agreement between methods doesn't show that they're right.", "quantities": [{"quantity": "the energy of W(solid) + 6 CH4(g) + 2 NH3(g) → W((CH3)3CN)(N(CH3)2)* + 7.5 H2(g), in eV", "methods_and_checks": ["Plane-wave PAW DFT. rev-vdW-DF2 made the structures and vibrations, from starts that learned potentials proposed, and r²SCAN+rVV10, optB88-vdW and RPBE are single points on those structures. optB88-vdW is close kin to rev-vdW-DF2, so their agreement shows little, and RPBE has no dispersion, so it binds large fragments too weakly. A star marks what is adsorbed. Each fragment is alone in its cell on a clean face, where a film that grows is crowded and rough. Energies are electronic, with no zero-point energy unless they say so. Against 9 binding energies of H, O and small molecules on Ru, Rh and Ir, derived from measurements, the mean absolute error was 0.33 eV (29% of the mean size) in rev-vdW-DF2, 0.49 (43%) in r²SCAN+rVV10, 0.33 (29%) in optB88-vdW and 0.29 (25%) in RPBE. In rev-vdW-DF2, all of them were too strong. RPBE's error is mostly that of NH₃ and two alkanes, which it binds too weakly or not at all. In rev-vdW-DF2, 7 differences between them of over 0.2 eV (0.61 on average) were 25% off, and 100% had the right sign. So rev-vdW-DF2 missed our pass mark (0.2 eV and 25%, with differences under 50% off and 85% right in sign). Trends between faces are barely tested. No measured case had a halogen, a precursor or a large ligand, or was on Mo or a compound. In all 26 whole reactions that were checked against tabulated enthalpies (of metal halides, carbonyls and RuO₄), all four methods put the way from the gaseous precursor to the film too far uphill, by a mean 1.6 to 1.9 eV a molecule (47% to 57% of the mean size). Their spread doesn't show this error, and how it's shared among the steps is unknown."], "members": [{"member": "W(110)", "rev-vdW-DF2": 2.32, "r²SCAN+rVV10": 2.71, "optB88-vdW": 2.07, "RPBE": 5.16}, {"member": "tetragonal WSi₂(112)", "rev-vdW-DF2": 2.88, "r²SCAN+rVV10": 3.37, "optB88-vdW": 2.68, "RPBE": 5.27}], "agreement": {"margin": 0.05, "all methods but RPBE": {"on_each_member's_sign": {"agree": 2, "disagree": 0}, "on_each_pair's_order": {"agree": 1, "disagree": 0}}, "all methods": {"on_each_member's_sign": {"agree": 2, "disagree": 0}, "on_each_pair's_order": {"agree": 1, "disagree": 0}}, "r²SCAN+rVV10 against rev-vdW-DF2": {"on_each_member's_sign": {"agree": 2, "disagree": 0}, "on_each_pair's_order": {"agree": 1, "disagree": 0}, "mean_difference": 0.44, "mean_absolute_difference_as_percent_of_the_mean_size": 16.9, "mean_absolute_difference_in_changes_between_members_as_percent_of_their_mean_size": 17.9}, "optB88-vdW against rev-vdW-DF2": {"on_each_member's_sign": {"agree": 2, "disagree": 0}, "on_each_pair's_order": {"agree": 1, "disagree": 0}, "mean_difference": -0.225, "mean_absolute_difference_as_percent_of_the_mean_size": 8.7, "mean_absolute_difference_in_changes_between_members_as_percent_of_their_mean_size": 8.9}, "RPBE against rev-vdW-DF2": {"on_each_member's_sign": {"agree": 2, "disagree": 0}, "on_each_pair's_order": {"agree": 1, "disagree": 0}, "mean_difference": 2.62, "mean_absolute_difference_as_percent_of_the_mean_size": 100.6, "mean_absolute_difference_in_changes_between_members_as_percent_of_their_mean_size": 80.4}}}]}